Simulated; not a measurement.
{"formula": "Sr4Ga2O7", "space_group": "P2_1/c", "property": "vacancy", "of": {"defect": "Ga vacancy", "site": ["Ga", "4e", 0.0685, 0.57, 0.7072], "charge": 0}, "method": {"name": "r²SCAN supercell, relaxed in a fixed cell", "program": "dft", "known_error": "In 25 pure metals the vacancy's energy was 0.3 eV from the measured one on average and up to 1.1 eV off, and five vacancies other than O's in compounds with a gap were 0.2 to 1.1 eV too low; no alloy or metallic compound was checked, and of magnetic compounds only two oxides, whose O vacancies were 0.3 and 0.9 eV too high."}, "notes": ["It is in a supercell of 156 atoms that repeats every 12.4 Å.", "In the compound the chemical potential of Ga is at most its element's, and wherever it is lower, the vacancy costs less by as much.", "Only the neutral defect was calculated, though in a crystal with a gap a charged one may cost less.", "An element's sites are numbered in the order in which the structure lists them.", "The remaining notes are on the crystal's structure and ground state.", "The gap in r²SCAN is typically 20 to 30% too narrow, by our tests."], "caution": "Some of these results are doubtful; see the notes after them.", "values": {"formation_energy_with_its_atom_put_in_its_element_eV": 7.02, "the_same_with_no_atom_moved_eV": 9.33, "element_as": "α-Ga (space group Cmce)", "change_of_net_moment_muB": 1.0}, "structure": {"cell": {"a": 16.947, "b": 10.21, "c": 7.01, "beta": 97.86}, "sites": [["Sr", "4e", 0.0888, 0.2074, 0.994], ["Sr", "4e", 0.0922, 0.5671, 0.1493], ["Sr", "4e", 0.242, 0.7139, 0.4609], ["Sr", "4e", 0.2523, 0.0475, 0.2935], ["Sr", "4e", 0.407, 0.2333, 0.0445], ["Sr", "4e", 0.4161, 0.6057, 0.148], ["Ga", "4e", 0.0685, 0.57, 0.7072], ["Ga", "4e", 0.268, 0.0629, 0.7991], ["Ga", "4e", 0.4115, 0.5759, 0.6855], ["O", "2a", 0, 0, 0], ["O", "4e", 0.0098, 0.1391, 0.6588], ["O", "4e", 0.1104, 0.0817, 0.3291], ["O", "4e", 0.1415, 0.6987, 0.6935], ["O", "4e", 0.1851, 0.0335, 0.937], ["O", "4e", 0.2523, 0.5616, 0.1076], ["O", "4e", 0.2925, 0.2269, 0.731], ["O", "4e", 0.336, 0.6797, 0.7769], ["O", "4e", 0.3622, 0.5057, 0.4502], ["O", "4e", 0.4254, 0.062, 0.3567], ["O", "4e", 0.4962, 0.681, 0.6708]], "relaxed_in": "r²SCAN", "starting_structure": "a guess, made by putting other elements into another crystal's structure, and relaxing or resizing it with learned potentials"}, "ground_state": {"method": "r²SCAN", "program": "dft", "energy_above_hull_meV_per_atom": 0, "magnetic_order": "none"}, "notes_on_the_results": {"notes": ["Of the sites that DFT relaxed, the cheapest is Ga1.", "Relaxing moves the nearest atoms: 4 O by between 0.32 Å inwards and 0.36 Å outwards. That counts only the distance from the site, and the whole move is up to 1.37 Å. The distances that shorten by 0.4 Å or more, to under 3.6 Å, are 1 O–Sr from 3.16 to 2.40 Å, 1 O–O from 2.96 to 1.34 Å, 1 O–Sr from 3.67 to 2.71 Å, 1 Ga–Sr from 3.99 to 3.59 Å, 1 O–Sr from 3.94 to 3.04 Å, 1 O–Sr from 3.80 to 3.18 Å and 3 more, which may include new bonds. One further Sr atom moves by 0.6 Å.", "The crystal's gap in r²SCAN is 3.82 eV, and the vacancy leaves 2.0 electrons in it, about 0.4 eV above the valence band, and 1.0 empty states in it, about 0.8 eV above the valence band. Further filled levels lie up to about 0.3 eV above the valence band.", "Many real oxides, nitrides and halides trap a hole on one or two anions beside a cation's vacancy, and a functional without exact exchange tends to spread it. So such a vacancy's empty levels may lie much deeper in the gap, and nothing here shows that it is a shallow acceptor.", "A learned potential (PET-OMat) gave DFT its first guesses. It also pushed the atoms around this vacancy to look for other minima, and the lowest that it reached in that way led DFT to the same energy as another starting structure. From the undistorted crystal, DFT reached the same energy. 24 further starting structures for DFT had a new bond between two of the vacancy's anions, or one anion moved into the empty site. Those gave no clearly lower form. Also relaxed: Ga2 from a starting structure with an anion in the empty site, 0.21 eV higher (its largest move is O's 1.88 Å, its shortest new contact is O–O at 1.33 Å and its highest filled level lies about 0.4 eV above the valence band); Ga2 from a pushed guess, 0.35 eV higher (its largest move is O's 1.60 Å and its shortest new contact is O–O at 1.34 Å); Ga3 from a starting structure with bonded anions, 0.50 eV higher (its largest move is O's 1.39 Å, its shortest new contact is O–O at 1.38 Å and its highest filled level lies about 0.6 eV above the valence band); Ga3 from its first guess, 0.54 eV higher; Ga2 from a starting structure with bonded anions, 0.56 eV higher; Ga2 from a starting structure with an anion in the empty site, 0.60 eV higher; Ga3 from a starting structure with bonded anions, 0.81 eV higher; Ga1 from a starting structure with an anion in the empty site, 0.83 eV higher; Ga3 from a starting structure with an anion in the empty site, 0.84 eV higher; Ga1 from a starting structure with an anion in the empty site, 1.06 eV higher; Ga1 from a starting structure with bonded anions, 1.21 eV higher; Ga1 from a starting structure with bonded anions, 1.29 eV higher; and 10 more."]}, "run_times": {"this_property": ["Choice of a supercell: 2 s on 16 vCPUs (AMD EPYC).", "The learned potential PET-OMat, relaxations of a supercell with a vacancy (155 atoms, 3 defect positions): 7.1 min on 16 vCPUs (AMD EPYC).", "r²SCAN relaxation in a fixed cell, 67 runs (3 k-points): from 67 s (156 atoms, 6 steps) to 8.0 min (155 atoms, spin-polarised, 20 steps) on 16 vCPUs (AMD EPYC), summing to 3.5 h.", "r²SCAN single point, 71 runs: from 8 s (78 atoms, 6 k-points) to 3.2 min (155 atoms, 8 k-points, spin-polarised) on 16 vCPUs (AMD EPYC), summing to 1.8 h.", "Together these used 87 vCPU-hours.", "Its runs, timed or not, include those on the perfect crystal, but not any shared ones behind its element's energy."]}}